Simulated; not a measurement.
{"series": "on hydroxylated α-Al₂O₃(0001), with 15.3 bridging OH per nm²: a precursor of Si binds at O–H and loses Cl as HCl", "what_changes": "the rest of the precursor", "about": "These values are gathered from the members' own records, and the series may have further members that aren't given here. A pair of members is compared in the methods that have both. The methods disagree on it if two put it in opposite orders, each by more than any stated margin, and it's otherwise too close to tell if one is within that margin. Signs are counted likewise. A percentage is null where the mean size is within the margin. Agreement between methods doesn't show that they're right.", "quantities": [{"quantity": "the barrier from the lowest earlier minimum on the surface to the saddle, in eV", "methods_and_checks": ["Plane-wave PAW DFT on slabs in VASP 6.6.1, with no zero-point terms. A learned potential proposed the structures, r²SCAN+rVV10 converged them, and any other method is a single point on those. This sort of step missed our check against measurements. Against 4 measured apparent activation energies, of silanes with silica's OH and of water with Al–CH₃, with zero-point terms added, r²SCAN+rVV10 was off by 0.27 eV on average (31% of their mean size), and too low in 2. On the same structures the error was 0.26 eV (30%) in HSE06-D3(BJ), 0.28 eV (33%) in rev-vdW-DF2, 0.48 eV (56%) in RPBE. Of 5 differences over 0.3 eV between those cases, r²SCAN+rVV10 had the right sign in 3, and was off by 0.45 eV (55%) on average. One reference was measured in supercritical CO₂, and one is our slope through two measured rates. No barrier of a metal precursor, or on a nitride, was checked. As a rough test of energies, one molecule's ligand exchanges in r²SCAN+rVV10 released this share of a whole cycle's measured heat, which includes the film's condensation: 72% for Al₂O₃. These checks, and any counts of repeated searches, are from calculations in our DFT code, another code. On our DFT code's structures for 81 cases, VASP's barriers and energies differed from that code's by a mean 0.016 eV in r²SCAN+rVV10 (1.4% of their mean size), by 0.009 eV or less in HSE06-D3(BJ) and RPBE (under 1%), and by 0.031 eV in rev-vdW-DF2 (3%). In the 38 quickest of 64 cases that were repeated whole, r²SCAN+rVV10's values differed by a median 0.013 eV (1%). But three of those searches ended with another path or site, and had values up to fourfold, or 1.5 eV, apart. RPBE has no dispersion term, so can put a state that dispersion binds, as it does a large adsorbed molecule, far too high. The methods' agreement is therefore also counted without it."], "members": [{"member": "SiH₃Cl", "r²SCAN+rVV10": 0.7, "HSE06-D3(BJ)": 0.66, "rev-vdW-DF2": 0.68, "RPBE": 0.96}, {"member": "SiMeCl₃", "r²SCAN+rVV10": 1.05, "HSE06-D3(BJ)": 1.0, "rev-vdW-DF2": 1.0, "RPBE": 1.5}, {"member": "SiMe₂Cl₂", "note": "Its value was withheld."}], "agreement": {"margin": 0.03, "all methods but RPBE": {"on_each_member's_sign": {"agree": 2, "disagree": 0}, "on_each_pair's_order": {"agree": 1, "disagree": 0}}, "all methods": {"on_each_member's_sign": {"agree": 2, "disagree": 0}, "on_each_pair's_order": {"agree": 1, "disagree": 0}}, "HSE06-D3(BJ) against r²SCAN+rVV10": {"on_each_member's_sign": {"agree": 2, "disagree": 0}, "on_each_pair's_order": {"agree": 1, "disagree": 0}, "mean_difference": -0.045, "mean_absolute_difference_as_percent_of_the_mean_size": 5.1, "mean_absolute_difference_in_changes_between_members_as_percent_of_their_mean_size": 2.9}, "rev-vdW-DF2 against r²SCAN+rVV10": {"on_each_member's_sign": {"agree": 2, "disagree": 0}, "on_each_pair's_order": {"agree": 1, "disagree": 0}, "mean_difference": -0.035, "mean_absolute_difference_as_percent_of_the_mean_size": 4.0, "mean_absolute_difference_in_changes_between_members_as_percent_of_their_mean_size": 8.6}, "RPBE against r²SCAN+rVV10": {"on_each_member's_sign": {"agree": 2, "disagree": 0}, "on_each_pair's_order": {"agree": 1, "disagree": 0}, "mean_difference": 0.355, "mean_absolute_difference_as_percent_of_the_mean_size": 40.6, "mean_absolute_difference_in_changes_between_members_as_percent_of_their_mean_size": 54.3}}}, {"quantity": "the largest rise on the whole way from the reactants to the products, any desorption included, in eV", "methods_and_checks": ["Plane-wave PAW DFT on slabs in VASP 6.6.1, with no zero-point terms. A learned potential proposed the structures, r²SCAN+rVV10 converged them, and any other method is a single point on those. This sort of step missed our check against measurements. Against 4 measured apparent activation energies, of silanes with silica's OH and of water with Al–CH₃, with zero-point terms added, r²SCAN+rVV10 was off by 0.27 eV on average (31% of their mean size), and too low in 2. On the same structures the error was 0.26 eV (30%) in HSE06-D3(BJ), 0.28 eV (33%) in rev-vdW-DF2, 0.48 eV (56%) in RPBE. Of 5 differences over 0.3 eV between those cases, r²SCAN+rVV10 had the right sign in 3, and was off by 0.45 eV (55%) on average. One reference was measured in supercritical CO₂, and one is our slope through two measured rates. No barrier of a metal precursor, or on a nitride, was checked. As a rough test of energies, one molecule's ligand exchanges in r²SCAN+rVV10 released this share of a whole cycle's measured heat, which includes the film's condensation: 72% for Al₂O₃. These checks, and any counts of repeated searches, are from calculations in our DFT code, another code. On our DFT code's structures for 81 cases, VASP's barriers and energies differed from that code's by a mean 0.016 eV in r²SCAN+rVV10 (1.4% of their mean size), by 0.009 eV or less in HSE06-D3(BJ) and RPBE (under 1%), and by 0.031 eV in rev-vdW-DF2 (3%). In the 38 quickest of 64 cases that were repeated whole, r²SCAN+rVV10's values differed by a median 0.013 eV (1%). But three of those searches ended with another path or site, and had values up to fourfold, or 1.5 eV, apart. RPBE has no dispersion term, so can put a state that dispersion binds, as it does a large adsorbed molecule, far too high. The methods' agreement is therefore also counted without it."], "members": [{"member": "SiH₃Cl", "r²SCAN+rVV10": 0.73, "HSE06-D3(BJ)": 0.73, "rev-vdW-DF2": 0.68, "RPBE": 1.09}, {"member": "SiMeCl₃", "r²SCAN+rVV10": 1.05, "HSE06-D3(BJ)": 1.0, "rev-vdW-DF2": 1.0, "RPBE": 1.67}, {"member": "SiMe₂Cl₂", "note": "Its value was withheld."}], "agreement": {"margin": 0.03, "all methods but RPBE": {"on_each_member's_sign": {"agree": 2, "disagree": 0}, "on_each_pair's_order": {"agree": 1, "disagree": 0}}, "all methods": {"on_each_member's_sign": {"agree": 2, "disagree": 0}, "on_each_pair's_order": {"agree": 1, "disagree": 0}}, "HSE06-D3(BJ) against r²SCAN+rVV10": {"on_each_member's_sign": {"agree": 2, "disagree": 0}, "on_each_pair's_order": {"agree": 1, "disagree": 0}, "mean_difference": -0.025, "mean_absolute_difference_as_percent_of_the_mean_size": 2.8, "mean_absolute_difference_in_changes_between_members_as_percent_of_their_mean_size": 15.6}, "rev-vdW-DF2 against r²SCAN+rVV10": {"on_each_member's_sign": {"agree": 2, "disagree": 0}, "on_each_pair's_order": {"agree": 1, "disagree": 0}, "mean_difference": -0.05, "mean_absolute_difference_as_percent_of_the_mean_size": 5.6, "mean_absolute_difference_in_changes_between_members_as_percent_of_their_mean_size": 0.0}, "RPBE against r²SCAN+rVV10": {"on_each_member's_sign": {"agree": 2, "disagree": 0}, "on_each_pair's_order": {"agree": 1, "disagree": 0}, "mean_difference": 0.49, "mean_absolute_difference_as_percent_of_the_mean_size": 55.1, "mean_absolute_difference_in_changes_between_members_as_percent_of_their_mean_size": 81.2}}}, {"quantity": "the saddle's energy from the gas, in eV", "methods_and_checks": ["Plane-wave PAW DFT on slabs in VASP 6.6.1, with no zero-point terms. A learned potential proposed the structures, r²SCAN+rVV10 converged them, and any other method is a single point on those. This sort of step missed our check against measurements. Against 4 measured apparent activation energies, of silanes with silica's OH and of water with Al–CH₃, with zero-point terms added, r²SCAN+rVV10 was off by 0.27 eV on average (31% of their mean size), and too low in 2. On the same structures the error was 0.26 eV (30%) in HSE06-D3(BJ), 0.28 eV (33%) in rev-vdW-DF2, 0.48 eV (56%) in RPBE. Of 5 differences over 0.3 eV between those cases, r²SCAN+rVV10 had the right sign in 3, and was off by 0.45 eV (55%) on average. One reference was measured in supercritical CO₂, and one is our slope through two measured rates. No barrier of a metal precursor, or on a nitride, was checked. As a rough test of energies, one molecule's ligand exchanges in r²SCAN+rVV10 released this share of a whole cycle's measured heat, which includes the film's condensation: 72% for Al₂O₃. These checks, and any counts of repeated searches, are from calculations in our DFT code, another code. On our DFT code's structures for 81 cases, VASP's barriers and energies differed from that code's by a mean 0.016 eV in r²SCAN+rVV10 (1.4% of their mean size), by 0.009 eV or less in HSE06-D3(BJ) and RPBE (under 1%), and by 0.031 eV in rev-vdW-DF2 (3%). In the 38 quickest of 64 cases that were repeated whole, r²SCAN+rVV10's values differed by a median 0.013 eV (1%). But three of those searches ended with another path or site, and had values up to fourfold, or 1.5 eV, apart. RPBE has no dispersion term, so can put a state that dispersion binds, as it does a large adsorbed molecule, far too high. The methods' agreement is therefore also counted without it."], "members": [{"member": "SiH₃Cl", "r²SCAN+rVV10": 0.25, "HSE06-D3(BJ)": 0.12, "rev-vdW-DF2": 0.26, "RPBE": 1.09}, {"member": "SiMeCl₃", "r²SCAN+rVV10": 0.53, "HSE06-D3(BJ)": 0.37, "rev-vdW-DF2": 0.52, "RPBE": 1.67}, {"member": "SiMe₂Cl₂", "note": "Its value was withheld."}], "agreement": {"margin": 0.03, "all methods but RPBE": {"on_each_member's_sign": {"agree": 2, "disagree": 0}, "on_each_pair's_order": {"agree": 1, "disagree": 0}}, "all methods": {"on_each_member's_sign": {"agree": 2, "disagree": 0}, "on_each_pair's_order": {"agree": 1, "disagree": 0}}, "HSE06-D3(BJ) against r²SCAN+rVV10": {"on_each_member's_sign": {"agree": 2, "disagree": 0}, "on_each_pair's_order": {"agree": 1, "disagree": 0}, "mean_difference": -0.145, "mean_absolute_difference_as_percent_of_the_mean_size": 37.2, "mean_absolute_difference_in_changes_between_members_as_percent_of_their_mean_size": 10.7}, "rev-vdW-DF2 against r²SCAN+rVV10": {"on_each_member's_sign": {"agree": 2, "disagree": 0}, "on_each_pair's_order": {"agree": 1, "disagree": 0}, "mean_difference": 0.0, "mean_absolute_difference_as_percent_of_the_mean_size": 2.6, "mean_absolute_difference_in_changes_between_members_as_percent_of_their_mean_size": 7.1}, "RPBE against r²SCAN+rVV10": {"on_each_member's_sign": {"agree": 2, "disagree": 0}, "on_each_pair's_order": {"agree": 1, "disagree": 0}, "mean_difference": 0.99, "mean_absolute_difference_as_percent_of_the_mean_size": 253.8, "mean_absolute_difference_in_changes_between_members_as_percent_of_their_mean_size": 107.1}}}, {"quantity": "the adsorption energy, in eV", "methods_and_checks": ["Plane-wave PAW DFT on slabs in VASP 6.6.1, with no zero-point terms. A learned potential proposed the structures, r²SCAN+rVV10 converged them, and any other method is a single point on those. This sort of step missed our check against measurements. Against 4 measured apparent activation energies, of silanes with silica's OH and of water with Al–CH₃, with zero-point terms added, r²SCAN+rVV10 was off by 0.27 eV on average (31% of their mean size), and too low in 2. On the same structures the error was 0.26 eV (30%) in HSE06-D3(BJ), 0.28 eV (33%) in rev-vdW-DF2, 0.48 eV (56%) in RPBE. Of 5 differences over 0.3 eV between those cases, r²SCAN+rVV10 had the right sign in 3, and was off by 0.45 eV (55%) on average. One reference was measured in supercritical CO₂, and one is our slope through two measured rates. No barrier of a metal precursor, or on a nitride, was checked. As a rough test of energies, one molecule's ligand exchanges in r²SCAN+rVV10 released this share of a whole cycle's measured heat, which includes the film's condensation: 72% for Al₂O₃. These checks, and any counts of repeated searches, are from calculations in our DFT code, another code. On our DFT code's structures for 81 cases, VASP's barriers and energies differed from that code's by a mean 0.016 eV in r²SCAN+rVV10 (1.4% of their mean size), by 0.009 eV or less in HSE06-D3(BJ) and RPBE (under 1%), and by 0.031 eV in rev-vdW-DF2 (3%). In the 38 quickest of 64 cases that were repeated whole, r²SCAN+rVV10's values differed by a median 0.013 eV (1%). But three of those searches ended with another path or site, and had values up to fourfold, or 1.5 eV, apart. RPBE has no dispersion term, so can put a state that dispersion binds, as it does a large adsorbed molecule, far too high. The methods' agreement is therefore also counted without it."], "members": [{"member": "SiH₃Cl", "r²SCAN+rVV10": -0.45, "HSE06-D3(BJ)": -0.54, "rev-vdW-DF2": -0.42, "RPBE": 0.13}, {"member": "SiMeCl₃", "r²SCAN+rVV10": -0.52, "HSE06-D3(BJ)": -0.63, "rev-vdW-DF2": -0.48, "RPBE": 0.18}, {"member": "SiMe₂Cl₂", "note": "Its own record lists a doubt.", "r²SCAN+rVV10": -0.55, "HSE06-D3(BJ)": -0.66, "rev-vdW-DF2": -0.51, "RPBE": 0.15}], "agreement": {"margin": 0.03, "all methods but RPBE": {"on_each_member's_sign": {"agree": 3, "disagree": 0}, "on_each_pair's_order": {"agree": 2, "disagree": 0, "too_close_to_tell": 1}}, "all methods": {"on_each_member's_sign": {"agree": 0, "disagree": 3}, "on_each_pair's_order": {"agree": 0, "disagree": 1, "too_close_to_tell": 2}}, "HSE06-D3(BJ) against r²SCAN+rVV10": {"on_each_member's_sign": {"agree": 3, "disagree": 0}, "on_each_pair's_order": {"agree": 2, "disagree": 0, "too_close_to_tell": 1}, "mean_difference": -0.103, "mean_absolute_difference_as_percent_of_the_mean_size": 20.4, "mean_absolute_difference_in_changes_between_members_as_percent_of_their_mean_size": 20.0}, "rev-vdW-DF2 against r²SCAN+rVV10": {"on_each_member's_sign": {"agree": 3, "disagree": 0}, "on_each_pair's_order": {"agree": 2, "disagree": 0, "too_close_to_tell": 1}, "mean_difference": 0.0367, "mean_absolute_difference_as_percent_of_the_mean_size": 7.2, "mean_absolute_difference_in_changes_between_members_as_percent_of_their_mean_size": 10.0}, "RPBE against r²SCAN+rVV10": {"on_each_member's_sign": {"agree": 0, "disagree": 3}, "on_each_pair's_order": {"agree": 0, "disagree": 1, "too_close_to_tell": 2}, "mean_difference": 0.66, "mean_absolute_difference_as_percent_of_the_mean_size": 130.3, "mean_absolute_difference_in_changes_between_members_as_percent_of_their_mean_size": 120.0}}}, {"quantity": "the reaction energy, in eV", "methods_and_checks": ["Plane-wave PAW DFT on slabs in VASP 6.6.1, with no zero-point terms. A learned potential proposed the structures, r²SCAN+rVV10 converged them, and any other method is a single point on those. This sort of step missed our check against measurements. Against 4 measured apparent activation energies, of silanes with silica's OH and of water with Al–CH₃, with zero-point terms added, r²SCAN+rVV10 was off by 0.27 eV on average (31% of their mean size), and too low in 2. On the same structures the error was 0.26 eV (30%) in HSE06-D3(BJ), 0.28 eV (33%) in rev-vdW-DF2, 0.48 eV (56%) in RPBE. Of 5 differences over 0.3 eV between those cases, r²SCAN+rVV10 had the right sign in 3, and was off by 0.45 eV (55%) on average. One reference was measured in supercritical CO₂, and one is our slope through two measured rates. No barrier of a metal precursor, or on a nitride, was checked. As a rough test of energies, one molecule's ligand exchanges in r²SCAN+rVV10 released this share of a whole cycle's measured heat, which includes the film's condensation: 72% for Al₂O₃. These checks, and any counts of repeated searches, are from calculations in our DFT code, another code. On our DFT code's structures for 81 cases, VASP's barriers and energies differed from that code's by a mean 0.016 eV in r²SCAN+rVV10 (1.4% of their mean size), by 0.009 eV or less in HSE06-D3(BJ) and RPBE (under 1%), and by 0.031 eV in rev-vdW-DF2 (3%). In the 38 quickest of 64 cases that were repeated whole, r²SCAN+rVV10's values differed by a median 0.013 eV (1%). But three of those searches ended with another path or site, and had values up to fourfold, or 1.5 eV, apart. RPBE has no dispersion term, so can put a state that dispersion binds, as it does a large adsorbed molecule, far too high. The methods' agreement is therefore also counted without it."], "members": [{"member": "SiH₃Cl", "r²SCAN+rVV10": -0.22, "HSE06-D3(BJ)": -0.29, "rev-vdW-DF2": -0.2, "RPBE": 0.28}, {"member": "SiMeCl₃", "r²SCAN+rVV10": -0.41, "HSE06-D3(BJ)": -0.55, "rev-vdW-DF2": -0.37, "RPBE": 0.56}, {"member": "SiMe₂Cl₂", "note": "Its own record lists a doubt.", "r²SCAN+rVV10": -0.19, "HSE06-D3(BJ)": -0.3, "rev-vdW-DF2": -0.14, "RPBE": 0.78}], "agreement": {"margin": 0.03, "all methods but RPBE": {"on_each_member's_sign": {"agree": 3, "disagree": 0}, "on_each_pair's_order": {"agree": 2, "disagree": 0, "too_close_to_tell": 1}}, "all methods": {"on_each_member's_sign": {"agree": 0, "disagree": 3}, "on_each_pair's_order": {"agree": 1, "disagree": 1, "too_close_to_tell": 1}}, "HSE06-D3(BJ) against r²SCAN+rVV10": {"on_each_member's_sign": {"agree": 3, "disagree": 0}, "on_each_pair's_order": {"agree": 2, "disagree": 0, "too_close_to_tell": 1}, "mean_difference": -0.107, "mean_absolute_difference_as_percent_of_the_mean_size": 39.0, "mean_absolute_difference_in_changes_between_members_as_percent_of_their_mean_size": 31.8}, "rev-vdW-DF2 against r²SCAN+rVV10": {"on_each_member's_sign": {"agree": 3, "disagree": 0}, "on_each_pair's_order": {"agree": 2, "disagree": 0, "too_close_to_tell": 1}, "mean_difference": 0.0367, "mean_absolute_difference_as_percent_of_the_mean_size": 13.4, "mean_absolute_difference_in_changes_between_members_as_percent_of_their_mean_size": 13.6}, "RPBE against r²SCAN+rVV10": {"on_each_member's_sign": {"agree": 0, "disagree": 3}, "on_each_pair's_order": {"agree": 1, "disagree": 1, "too_close_to_tell": 1}, "mean_difference": 0.813, "mean_absolute_difference_as_percent_of_the_mean_size": 297.6, "mean_absolute_difference_in_changes_between_members_as_percent_of_their_mean_size": 213.6}}}]}